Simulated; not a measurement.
{"formula": "MoO3", "space_group": "Pc", "property": "surface energy and band edges", "of": {"face": "(1 0 0)", "terminations": ["O, with O at 1.46 Å and Mo at 1.59 Å beneath it as cut", "O, with Mo at 0.83 Å and O at 1.01 Å beneath it as cut"]}, "method": {"name": "r²SCAN+rVV10 on a slab", "program": "dft"}, "notes": ["The cut breaks 7.7 Mo–O (2.42 Å) bonds per nm², for the two new faces together.", "The slab's two sides differ, so its energy and stress are their means, and any pair of numbers is in the order of the terminations.", "The slab is bare and stoichiometric. A learned potential (PET-OMat) chose its cut.", "The remaining notes are on the crystal's structure and ground state.", "The gap in r²SCAN+rVV10 is typically 20 to 30% too narrow, by our tests."], "caution": "Some of these results are doubtful; see the notes after them.", "structure": {"cell": {"a": 8.363, "b": 4.878, "c": 5.328, "beta": 112.34}, "sites": [["Mo", "2a", 0, 0.23, 0], ["Mo", "2a", 0.4989, 0.2696, 0.2446], ["O", "2a", -0.024, 0.5398, 0.1695], ["O", "2a", 0.107, -0.0299, 0.8019], ["O", "2a", 0.2937, 0.39, 0.1203], ["O", "2a", 0.482, 0.0244, 0.9339], ["O", "2a", 0.6026, 0.5064, 1.0299], ["O", "2a", 0.8024, 0.0815, 0.8817]], "relaxed_in": "r²SCAN+rVV10", "starting_structure": "a calculated one from the Materials Project", "slab": {"atoms": 48, "thickness_A": 23.2, "surface_cell": {"a": 4.88, "b": 5.33, "gamma": 90.0}}}, "values": {"mean_surface_energy_J_per_m2": null, "ionisation_energy_eV": null, "electron_affinity_eV": null}, "ground_state": {"method": "r²SCAN+rVV10", "program": "dft", "energy_above_hull_meV_per_atom": 79, "magnetic_order": "none"}, "notes_on_the_results": {"notes": ["As cut, the slab seems to have an electric field inside, from a polar cut or from charge that passes between its sides, and it wasn't relaxed. Another termination of this face needn't have one. Such a field tilts a slab's levels, and makes its energy depend on its thickness. So its figures are unreliable, and none is given as a value.", "The remaining notes are on the crystal's structure and ground state.", "The crystal's relaxation moved far from the starting structure.", "The crystal lies 79 meV per atom above another structure of this formula, in space group P2_1/c.", "Another structure of this formula, a measured one (COD 9014987) in space group Pnma, lies 55 meV per atom below the crystal."], "on_the_method": {"known_error": "None applies, since it gives no value."}}, "run_times": {"this_property": ["The learned potential PET-OMat, first guess at the structure, which DFT may not use (16 atoms): 19 s on 4 vCPUs (AMD EPYC).", "The learned potential PET-OMat, screening and relaxations of candidate slabs, 2 runs (at most 128 atoms): 2.9 min (1 face) and 13 min (16 faces) on 16 vCPUs (AMD EPYC).", "r²SCAN+rVV10 single point, 8 runs: from 16 s (48 atoms, 6 k-points, cell with vacuum) to 2.0 min (48 atoms, 132 k-points, cell with vacuum) on 16 vCPUs (AMD EPYC), summing to 6.9 min.", "r²SCAN+rVV10 single point, 2 runs (16 atoms): 14 s (60 k-points) and 15 s (80 k-points) on 4 vCPUs (AMD EPYC).", "r²SCAN+rVV10 relaxation in a fixed cell, 2 runs (8 k-points, cell with vacuum, 11 steps): 43 s (48 atoms) and 60 s (80 atoms) on 16 vCPUs (AMD EPYC).", "r²SCAN+rVV10 single point with band energies (80 atoms, 12 k-points, bands at 29 k-points, cell with vacuum): 1.8 min on 16 vCPUs (AMD EPYC).", "r²SCAN+rVV10 single point with band energies, 2 runs (16 atoms, bands at 1 k-point): 11 s (48 k-points) and 12 s (36 k-points) on 4 vCPUs (AMD EPYC).", "HSE06 single point with band energies (16 atoms, 48 k-points, bands at 3 k-points): 31 s on 16 vCPUs (AMD EPYC).", "HSE06 single point (48 atoms, 6 k-points, cell with vacuum): 73 s on 16 vCPUs (AMD EPYC).", "Together these used 7.6 vCPU-hours.", "These runs were for 3 cuts of its faces together."]}}